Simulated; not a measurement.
{"what": "The passage of one Ir atom through monolayer 1H-WSe₂ with no defect, at 2% biaxial tension.", "series": ["Metals through monolayer 1H-WSe₂ with no defect, at 2% biaxial tension (the metal changes)", "Ir through monolayer 1H-WSe₂ with no defect, under biaxial tension (the strain changes)"], "method": "Plane-wave PAW DFT in our DFT code, with a smooth cutoff about 570 eV, Gaussian smearing of 0.01 eV, a dipole correction and a search for lower electronic states at each minimum and top. Structures, and every value that names no other method, are from r²SCAN+rVV10 on Γ alone, at its own lattice constant. The values of HSE06+rVV10, rev-vdW-DF2, RPBE are single points at those structures, and not their own minima or saddles. HSE06's rVV10 has our DFT code's own fitted damping. RPBE has no dispersion. Each value under energies includes the change that r²SCAN+rVV10 gave on a Γ-centred 3×3 k-mesh. The periodic cell is neutral, with one guest, and the sheet free-standing, with no substrate, metal film or field. Energies are static, with no zero-point or thermal terms, and with collinear spin and no spin–orbit coupling.", "search": "The learned potential PET-MAD-S 1.6 proposed the structures: it dropped the atom on up to ten spots of each face (or of one, where they're alike) and put it at 16 random places in the sheet, all within 2.5 Å of the cell's middle, and relaxed 12 ways through, of which 3 had their minima relaxed in DFT. The minima and tops given here were then relaxed in r²SCAN+rVV10, with every atom free and the cell fixed, the tops by a climbing elastic band. The atom was also dropped on any of the usual sites that those lacked in r²SCAN+rVV10 itself. The path is the lowest over all those hops, which may be joined through copies by symmetry. Hops that looked far lower than the highest weren't climbed. No path was tried on which the atom stays behind in place of one of the sheet's, so a lower route may exist. The landings and the path were chosen on the coarser k-mesh. In choosing the deepest minimum, one more within 0.15 eV of the lowest was also compared on the finer one.", "lab_check": "The barriers are unchecked, as we found no measured one for a metal's passage through a known opening. Against related measurements, mostly on supported sheets or bulk crystals, r²SCAN+rVV10 missed two of our marks. Taking a top under the free atom's energy plus 0.3 eV as passable, it gave 4 of 5 reported outcomes (3 of them inferred with DFT's help), but not the only one that was blocked, Au at bilayer silica. For K on graphene it gave a binding 46% (0.46 eV) stronger, and a height just over 7% lower, than those on graphite, against marks of 25% and 7%. It met our marks on 6 bond lengths in graphene's holes (1.2% off on average; 4 are EXAFS fits of N-doped carbon powders) and on adatoms' sites and magnetism (5 of 6 right, but not Co's site).", "known_errors": "The search can miss a lower path or minimum. A second one, with other random starts and twice the effort, moved 5 of 58 random cases' barriers by over 0.1 eV: one down by 0.4 eV (53%), and four up by 8 to 14%. Another learned potential led DFT to a barrier over 0.1 eV lower in 2 of 27 (by 4 to 5%), and to such a deeper minimum in 1 of 28 (by 7% of its binding). Cells about twice as large moved 10 barriers by 0.05 eV on average (1.5% of their mean, but 45% of the smallest), and their binding energies by up to 7%, though the cases that depend most on the k-mesh weren't among them. In 4 cases VASP, on the same structures, differed by up to 0.02 eV in the barrier (at most 8%) and up to 0.13 eV in the binding energy (29% of that one).", "definitions": "A minimum counts if the guest has pulled none of the sheet's atoms from its place, or else only where no other was found. A landing is the lowest such one that an atom dropped from that side relaxed into, which can lie within the sheet, or at which the proposed paths stopped at over 2.2 Å from the middle on that side, if the way from there has the same top. A barrier is the path's top over that landing, so it leaves out the energy to get away again afterwards. The binding energy is the free atom's and the empty sheet's, less that of the deepest minimum that counts, which needn't lie on the path. A height is over the sheet's middle plane, as that lies about the atom. The solid metal is fcc Ir.", "doubts": ["Some of these results are doubtful; see the notes after them."], "empty_sheet": {"cell": "W27Se54", "unstrained_lattice_constant_A": 3.299, "faces_are_alike": true, "widest_straight_channel_radius_to_the_nuclei_A": 1.94, "cell_moment_muB": {"r²SCAN+rVV10": 0.0, "HSE06+rVV10": 0.0, "rev-vdW-DF2": 0.0, "RPBE": 0.0}, "highest_filled_and_lowest_empty_level_from_the_upper_vacuum_eV": {"r²SCAN+rVV10": [-5.44, -3.98], "HSE06+rVV10": [-5.65, -3.86]}}, "free_atom_moment_muB": {"r²SCAN+rVV10": 3.0, "HSE06+rVV10": 3.0, "rev-vdW-DF2": 3.0, "RPBE": 3.0}, "outcome": "A trap lies on the path, out of which the atom has to climb about 1.3 eV in r²SCAN+rVV10, more than the barrier from above. In its deepest minimum the guest has opened a bond of the sheet, and pushed one W 1.5 Å from its site. That minimum still counts, as each atom keeps at least half of its bonds.", "energies": {"barrier_from_above_eV": {"r²SCAN+rVV10": 0.46, "HSE06+rVV10": 0.42, "rev-vdW-DF2": 0.53, "RPBE": 0.87}, "binding_energy_eV": {"r²SCAN+rVV10": 3.58, "HSE06+rVV10": 3.8, "rev-vdW-DF2": 3.59, "RPBE": 2.18}, "top_over_the_free_atom_eV": {"r²SCAN+rVV10": -2.23, "HSE06+rVV10": -2.23, "rev-vdW-DF2": -2.43, "RPBE": -1.11}, "top_over_the_deepest_minimum_eV": {"r²SCAN+rVV10": 1.35, "HSE06+rVV10": 1.57, "rev-vdW-DF2": 1.15, "RPBE": 1.07}, "deepest_minimum_over_the_solid_metal_eV": {"r²SCAN+rVV10": 4.0}, "top_over_the_solid_metal_eV": {"r²SCAN+rVV10": 5.35}}, "agreement": {"barrier_from_above": "The 4 functionals span 0.45 eV (98% of r²SCAN+rVV10's value), and agree on the sign.", "binding_energy": "The 4 functionals span 1.62 eV (45% of r²SCAN+rVV10's value), and agree on the sign.", "top_over_the_free_atom": "The 4 functionals span 1.32 eV (59% of r²SCAN+rVV10's value), and agree on the sign."}, "landing_from_above": {"height_A": 2.65, "nearest_neighbours_A": {"Se": [2.35, 2.36, 2.36], "W": [2.66]}, "guest_hirshfeld_moment_muB": 0.64, "guest_bader_charge_e": -0.11, "largest_move_of_a_sheet_atom_A": 0.25, "cell_moment_muB": {"r²SCAN+rVV10": 1.0, "HSE06+rVV10": 1.0, "rev-vdW-DF2": 1.0, "RPBE": 1.0}, "highest_filled_and_lowest_empty_level_from_the_upper_vacuum_eV": {"r²SCAN+rVV10": [-4.97, -4.57], "HSE06+rVV10": [-5.28, -4.24]}}, "deepest_minimum": {"height_A": 0.0, "nearest_neighbours_A": {"Se": [2.41, 2.41, 2.54, 2.54], "W": [2.42, 2.7, 2.72]}, "guest_hirshfeld_moment_muB": 0.08, "guest_bader_charge_e": -0.21, "sheet_bonds_opened": ["Se–W from 2.54 to 4.05 Å", "Se–W from 2.54 to 4.05 Å"], "sheet_bonds_made": ["Se–W from 4.22 to 2.72 Å", "Se–W from 4.22 to 2.72 Å"], "largest_move_of_a_sheet_atom_A": 1.55, "cell_moment_muB": {"r²SCAN+rVV10": 1.0, "HSE06+rVV10": 1.0, "rev-vdW-DF2": 1.0, "RPBE": 1.0}, "highest_filled_and_lowest_empty_level_from_the_upper_vacuum_eV": {"r²SCAN+rVV10": [-4.77, -4.41], "HSE06+rVV10": [-5.02, -4.31]}}, "top_of_the_path": {"height_A": 0.7, "nearest_neighbours_A": {"W": [2.4, 2.62, 2.63], "Se": [2.42, 2.44, 2.48, 2.61]}, "guest_hirshfeld_moment_muB": 0.11, "guest_bader_charge_e": -0.3, "sheet_bonds_opened": ["Se–W from 2.54 to 4.15 Å"], "largest_move_of_a_sheet_atom_A": 0.99, "cell_moment_muB": {"r²SCAN+rVV10": 1.0, "HSE06+rVV10": 1.0, "rev-vdW-DF2": 1.0, "RPBE": 1.0}, "highest_filled_and_lowest_empty_level_from_the_upper_vacuum_eV": {"r²SCAN+rVV10": [-4.9, -4.6], "HSE06+rVV10": [-5.16, -4.51]}, "energy_of_bending_the_sheet_alone_eV": 5.55}, "path": {"about": "From above to below, in r²SCAN+rVV10, without the finer mesh. Energies count from the landing from above, and the images' include the smearing's entropy.", "steps": [{"minimum_eV": 0.0, "height_A": 2.65, "nearest_neighbours_A": {"Se": [2.35, 2.36, 2.36], "W": [2.66]}}, {"hop": "climbed", "top_eV": 0.23, "images_height_A": [2.65, 2.51, 2.2, 1.79, 1.27], "images_eV": [0.0, 0.1, 0.23, 0.04, -0.81], "images_cell_moment_muB": [1.0, 1.0, 1.0, 1.0, 1.0]}, {"minimum_eV": -0.81, "height_A": 1.27, "nearest_neighbours_A": {"W": [2.25, 2.78, 2.78], "Se": [2.36, 2.36, 2.69]}}, {"hop": "climbed", "top_eV": 0.38, "images_height_A": [1.27, 1.06, 0.7, 0.33, 0.0], "images_eV": [-0.81, -0.46, 0.38, -0.43, -0.95], "images_cell_moment_muB": [1.0, 1.0, 1.0, 1.0, 1.0]}, {"minimum_eV": -0.95, "height_A": 0.0, "nearest_neighbours_A": {"Se": [2.41, 2.41, 2.54, 2.54], "W": [2.42, 2.7, 2.72]}}, {"hop": "a copy of another by symmetry", "top_eV": 0.38, "images_height_A": [-0.0, -0.33, -0.7, -1.06, -1.27], "images_eV": [-0.95, -0.43, 0.38, -0.46, -0.81], "images_cell_moment_muB": [1.0, 1.0, 1.0, 1.0, 1.0]}, {"minimum_eV": -0.81, "height_A": -1.27, "nearest_neighbours_A": {"W": [2.25, 2.78, 2.78], "Se": [2.36, 2.36, 2.69]}}, {"hop": "a copy of another by symmetry", "top_eV": 0.23, "images_height_A": [-1.27, -1.79, -2.2, -2.51, -2.65], "images_eV": [-0.81, 0.04, 0.23, 0.1, 0.0], "images_cell_moment_muB": [1.0, 1.0, 1.0, 1.0, 1.0]}, {"minimum_eV": 0.0, "height_A": -2.65, "nearest_neighbours_A": {"Se": [2.35, 2.36, 2.36], "W": [2.66]}}], "higher_paths_tops_eV": [0.55]}, "structures": {"about": "Cartesian positions in Å, from r²SCAN+rVV10, of the guest and of 24 of the sheet's atoms about its way.", "cell": [[15.143, 8.743, 0.0], [-15.143, 8.743, 0.0], [0.0, 0.0, 17.0]], "empty": ["W 3.37 1.94 0.00", "Se -3.37 3.89 1.64", "Se -3.37 3.89 -1.64", "W 0.00 1.94 0.00", "Se 1.68 0.97 1.64", "Se 1.68 0.97 -1.64", "W -1.68 4.86 0.00", "Se 0.00 3.89 1.64", "Se 0.00 3.89 -1.64", "W 1.68 4.86 0.00", "Se 3.37 3.89 1.64", "Se 3.37 3.89 -1.64", "W 0.00 -3.89 0.00", "W -1.68 -0.97 0.00", "Se 0.00 -1.94 1.64", "Se 0.00 -1.94 -1.64", "W 1.68 -0.97 0.00", "Se 3.37 -1.94 1.64", "Se 3.37 -1.94 -1.64", "Se -3.37 -1.94 1.64", "Se -3.37 -1.94 -1.64", "W -3.37 1.94 0.00", "Se -1.68 0.97 1.64", "Se -1.68 0.97 -1.64"], "landing_from_above": ["Ir -0.02 1.94 2.75", "W 3.39 1.98 0.02", "Se -3.38 3.88 1.67", "Se -3.35 3.88 -1.63", "W -0.04 1.93 0.09", "Se 1.87 0.89 1.79", "Se 1.65 1.00 -1.55", "W -1.70 4.86 0.03", "Se 0.03 4.09 1.78", "Se 0.01 3.85 -1.56", "W 1.73 4.86 0.02", "Se 3.40 3.91 1.67", "Se 3.37 3.89 -1.64", "W 0.00 -3.89 0.00", "W -1.69 -1.00 0.02", "Se -0.01 -1.96 1.67", "Se 0.00 -1.94 -1.63", "W 1.67 -0.99 0.03", "Se 3.38 -1.97 1.64", "Se 3.35 -1.93 -1.64", "Se -3.39 -1.98 1.64", "Se -3.36 -1.94 -1.65", "W -3.39 1.94 0.02", "Se -1.86 0.86 1.75", "Se -1.67 0.98 -1.58"], "deepest_minimum": ["Ir 0.06 0.79 0.00", "W 3.47 1.89 0.00", "Se -3.23 3.86 1.57", "Se -3.23 3.86 -1.57", "W -1.28 2.81 0.00", "Se 1.85 0.81 1.62", "Se 1.84 0.81 -1.62", "W -1.61 5.35 0.00", "Se -0.01 4.17 1.67", "Se -0.01 4.17 -1.67", "W 1.71 5.01 0.00", "Se 3.33 3.86 1.62", "Se 3.33 3.86 -1.62", "W 0.03 -3.93 0.00", "W -1.82 -1.14 0.00", "Se 0.04 -2.01 1.61", "Se 0.04 -2.01 -1.61", "W 1.94 -1.18 0.00", "Se 3.53 -2.07 1.70", "Se 3.53 -2.07 -1.70", "Se -3.45 -2.05 1.68", "Se -3.45 -2.05 -1.68", "W -3.64 1.74 0.00", "Se -1.84 0.82 1.68", "Se -1.84 0.82 -1.68"], "top_of_the_path": ["Ir 0.11 0.50 0.82", "W 3.56 1.91 0.18", "Se -3.35 3.91 1.52", "Se -3.32 3.90 -1.67", "W -0.82 2.45 -0.22", "Se 2.22 0.74 2.03", "Se 1.60 0.98 -1.11", "W -1.65 5.10 -0.06", "Se -0.04 4.04 1.61", "Se 0.02 4.13 -1.82", "W 1.67 4.93 0.00", "Se 3.35 3.92 1.69", "Se 3.35 3.80 -1.56", "W 0.02 -3.87 0.04", "W -1.88 -1.03 0.03", "Se 0.07 -1.93 1.76", "Se 0.07 -1.90 -1.50", "W 2.02 -1.17 0.17", "Se 3.62 -2.13 1.78", "Se 3.49 -2.01 -1.66", "Se -3.49 -2.01 1.67", "Se -3.43 -2.00 -1.69", "W -3.53 1.85 -0.08", "Se -2.06 0.92 1.80", "Se -1.97 0.82 -1.80"]}, "notes_on_the_results": {"doubts": ["The finer k-mesh moved r²SCAN+rVV10's barrier from 0.38 to 0.46 eV, so it probably depends on the cell's size too."]}, "run_times": ["relaxation with r²SCAN+rVV10 in our DFT code (3 atoms): 8 s on 8 vCPUs (AMD EPYC).", "starting structures, relaxed by the learned potential PET-MAD-S 1.6 (81 atoms): 60 s on 4 vCPUs (AMD EPYC).", "r²SCAN+rVV10 relaxations in our DFT code, with searches for lower electronic states, 13 runs (81 to 82 atoms): 211 to 2,123 s each on 16 vCPUs (AMD EPYC, Intel Xeon).", "a search for resting places and paths, by the learned potential PET-MAD-S 1.6 (82 atoms): 1,112 s on 8 vCPUs (Intel Xeon).", "r²SCAN+rVV10 climbing elastic band in our DFT code, with a search for lower electronic states at its top, 8 runs (82 atoms): 1,584 to 3,363 s each on 16 vCPUs (AMD EPYC, Intel Xeon).", "single points in our DFT code, with searches for lower electronic states, by r²SCAN+rVV10, rev-vdW-DF2, RPBE, 6 runs (1 to 82 atoms): 139 to 2,991 s each on 16 vCPUs (AMD EPYC, Intel Xeon, Intel Xeon 6975P-C).", "HSE06+rVV10 single point in our DFT code, started from r²SCAN+rVV10's, with searches for lower electronic states (82 atoms): 2,659 s on 32 vCPUs (Intel Xeon).", "HSE06+rVV10 single point in our DFT code, started from r²SCAN+rVV10's, with searches for lower electronic states, 2 runs (82 atoms): 2,123 to 5,634 s each on 16 vCPUs (AMD EPYC, Intel Xeon).", "single points in our DFT code, with searches for lower electronic states, by r²SCAN+rVV10 (81 atoms): 3,413 s on 16 vCPUs (Intel Xeon).", "HSE06+rVV10 single point in our DFT code, started from r²SCAN+rVV10's, with searches for lower electronic states, 2 runs (1 to 81 atoms): 32 to 75 s each on one H200.", "r²SCAN+rVV10 relaxation of the solid metal in our DFT code (1 atoms): 9 s on 8 vCPUs (AMD EPYC)."]}